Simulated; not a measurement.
{"material": "ZrO2 with Ce on 6.25% of the cation sites, with the dopants in quasi-random arrangement 3, stress-free", "wanted": "its permittivity, stiffness and piezoelectric constants", "series": ["ZrO2 with 2 Ce on cation sites, in a cell of 32 formula units, stress-free: the dopants' arrangement changes", "ZrO2 with 2 X on cation sites, in a cell of 32 formula units, with the dopants in quasi-random arrangement 3, stress-free: the element X changes", "ZrO2 with n Ce on cation sites, in a cell of 32 formula units, with the dopants in quasi-random arrangement 3, stress-free: the number n changes"], "method": "Plane-wave PAW DFT in our DFT code, at 0 K, in a neutral periodic cell of 32 formula units, Zr30Ce2O64, with a smooth cutoff centred at 570 eV (510 in HSE06). Structures were searched with the learned potential PET-MAD, and relaxed on the forces of r²SCAN+rVV10. The cations are in one fixed quasi-random arrangement. The search for the tetragonal phase leans against forms in which Hf and Zr lose their eighth bond, so such a form can lie lower. The cell's edges are relaxed and its angles held, but for the monoclinic one. Values in r²SCAN, PBEsol, LDA and HSE06 are each relaxed again in that functional, on its own lattice. Gaps are between the last filled and the first empty level on four k-points that include Γ, after a search for lower electronic states. Optical permittivities and Born charges are by perturbation theory, on k-points that our DFT code refines. The ions' harmonic response, the stiffness and the Berry phases are by finite differences on the k-point (¼, ¼, ¼), and in HSE06 on those four points.", "definitions": "Permittivities are relative and at fixed strain, stiffnesses are at fixed field, and piezoelectric constants are the proper ones. All are those of one domain, with no part from moving walls, hopping defects or a change of phase. Axes 1, 2 and 3 are x, y and z, which lie along or near each cell's a, b and c. In the polar phase a is the long axis, and c points along the polarisation as counted from the fluorite structure. The tetragonal phase has a cell like the fluorite's, and its fourfold axis is that of its largest shift, which is usually a. d33f is along c, with the plane across it clamped. A mean is a third of the trace. The effective polar frequency is that at which one vibration with all the Born charges' strength would give the ions' part of the permittivity. The shifts are means along axis 3, for a field or a strain along it, and linearity is tested only there. Coordinations are Hoppe's effective ones.", "known_errors": ["Mean errors of r²SCAN+rVV10 against measurements at room temperature, with marks that were set beforehand: monoclinic and polar fluorites' static permittivity, 17% on 4 values (mark 25%); bulk yttria-stabilised zirconia's static permittivity, 21% on 4 values (mark 20%) and 44% on 1 change with doping, which misses; doped tetragonal and cubic films' static permittivity, 41% on 6 values (mark 25%), which misses; yttria-stabilised zirconia's optical permittivity, 9% on 1 value (mark 10%).", "For HfO2 and its alloys alone, the sizes were off by these amounts: static permittivity −31 to +145% (8 values).", "For ZrO2 and its alloys alone, the sizes were off by these amounts: static permittivity −11 to +27% (6 values); optical permittivity +9% (1 value).", "Laboratories differ by up to about half on these permittivities. Stiffnesses, piezoelectric constants, strained films and uncompensated vacancies weren't checked against measurements.", "Against denser k-meshes, in one or two doped cells, the semilocal permittivities, stiffnesses and e33 moved by 0.2% at most, and the shears' e by under 2%, but the one k-point splits tetragonal HfO2's two equal principal values by up to 6%.", "In 16 polar cells VASP, along our DFT code's patterns of shifts, differed on average by 2.9% in the ions' part of ε33, 3.7% in e33 and 0.6% in C33.", "In 3 doped hafnias, the standard deviation between two or three quasi-random arrangements was 0 to 2% in the monoclinic phase's mean static permittivity, 1 to 5% in the polar one's, 18 to 39% in the tetragonal one's and 7 to 43% in e33.", "In 5 doped zirconias, the standard deviation between two or three quasi-random arrangements was 0 to 1% in the monoclinic phase's mean static permittivity, 1 to 10% in the polar one's, 2 to 7% in the tetragonal one's and 3 to 32% in e33."], "phases": {"polar orthorhombic (Pca2₁)": {"mean_static_permittivity": {"r²SCAN+rVV10": 26.4, "r²SCAN": 27.2, "PBEsol": 27.8, "LDA": 26.0, "HSE06": 26.1}, "static_permittivity_11_22_33": {"r²SCAN+rVV10": [22.4, 27.9, 28.8], "r²SCAN": [22.9, 29.1, 29.7], "PBEsol": [23.7, 30.0, 29.7], "LDA": [22.3, 27.8, 27.9], "HSE06": [21.9, 27.8, 28.6]}, "mean_optical_permittivity": {"r²SCAN+rVV10": 5.19, "r²SCAN": 5.17, "PBEsol": 5.68, "LDA": 5.66, "HSE06": 4.75}, "e33_C_per_m2": {"r²SCAN+rVV10": -1.79, "r²SCAN": -1.57, "PBEsol": -1.67, "LDA": -1.92, "HSE06": -1.47}, "e31_C_per_m2": {"r²SCAN+rVV10": -1.61, "r²SCAN": -1.87, "PBEsol": -1.47, "LDA": -1.09, "HSE06": -1.96}, "e32_C_per_m2": {"r²SCAN+rVV10": -1.9, "r²SCAN": -1.88, "PBEsol": -1.77, "LDA": -1.7, "HSE06": -1.8}, "e15_C_per_m2": {"r²SCAN+rVV10": -0.21, "r²SCAN": -0.26, "PBEsol": -0.21, "LDA": -0.12, "HSE06": -0.29}, "e24_C_per_m2": {"r²SCAN+rVV10": 0.73, "r²SCAN": 0.73, "PBEsol": 0.78, "LDA": 0.79, "HSE06": 0.65}, "d33_pm_per_V": {"r²SCAN+rVV10": -3.1, "r²SCAN": -2.2, "PBEsol": -3.0, "LDA": -4.1, "HSE06": -1.8}, "d31_pm_per_V": {"r²SCAN+rVV10": -2.2, "r²SCAN": -3.6, "PBEsol": -1.9, "LDA": -0.2, "HSE06": -4.2}, "d32_pm_per_V": {"r²SCAN+rVV10": -3.1, "r²SCAN": -2.9, "PBEsol": -3.0, "LDA": -2.9, "HSE06": -2.5}, "d15_pm_per_V": {"r²SCAN+rVV10": -2.5, "r²SCAN": -3.3, "PBEsol": -2.6, "LDA": -1.4, "HSE06": -3.7}, "d24_pm_per_V": {"r²SCAN+rVV10": 8.6, "r²SCAN": 8.8, "PBEsol": 9.9, "LDA": 9.4, "HSE06": 7.5}, "d33f_pm_per_V": {"r²SCAN+rVV10": -4.87, "r²SCAN": -4.2, "PBEsol": -4.66, "LDA": -5.21, "HSE06": -3.75}, "C11_C22_C33_GPa": {"r²SCAN+rVV10": [364, 382, 367], "r²SCAN": [342, 381, 373], "PBEsol": [353, 371, 358], "LDA": [389, 389, 368], "HSE06": [339, 399, 392]}, "C23_C13_C12_GPa": {"r²SCAN+rVV10": [128, 113, 146], "r²SCAN": [128, 105, 135], "PBEsol": [128, 115, 145], "LDA": [136, 132, 165], "HSE06": [133, 102, 134]}, "C44_C55_C66_GPa": {"r²SCAN+rVV10": [85, 84, 119], "r²SCAN": [83, 78, 114], "PBEsol": [79, 79, 113], "LDA": [84, 88, 123], "HSE06": [87, 77, 115]}, "Hill_bulk_and_shear_moduli_GPa": {"r²SCAN+rVV10": [209, 105], "r²SCAN": [203, 102], "PBEsol": [206, 99], "LDA": [223, 105], "HSE06": [207, 104]}, "gap_eV": {"r²SCAN+rVV10": 2.38, "r²SCAN": 2.34, "PBEsol": 2.1, "LDA": 2.16, "HSE06": 4.1}, "lattice_constants_A": {"r²SCAN+rVV10": [5.288, 5.088, 5.11], "r²SCAN": [5.304, 5.099, 5.124], "PBEsol": [5.273, 5.078, 5.098], "LDA": [5.229, 5.044, 5.059], "HSE06": [5.286, 5.083, 5.108]}, "what_explains_them_in_r²SCAN+rVV10": {"volume_per_cation_site_A3": 34.37, "density_g_per_cm3": 6.101, "by_element": {"Ce": {"coordination": 6.7, "bond_A": 2.265, "bader_charge_e": 2.41, "mean_born_charge_e": 5.56, "shift_against_O_pm_per_MV_per_cm": 1.28, "shift_against_O_pm_per_percent_of_strain": -2.01}, "Zr": {"coordination": 6.7, "bond_A": 2.149, "bader_charge_e": 2.69, "mean_born_charge_e": 5.41, "shift_against_O_pm_per_MV_per_cm": 0.95, "shift_against_O_pm_per_percent_of_strain": -1.24}, "O": {"coordination": 3.4, "bond_A": 2.153, "bader_charge_e": -1.34, "mean_born_charge_e": -2.71}}, "largest_shear_stress_that_the_held_shape_leaves_GPa": 0.3, "anions'_mean_polar_shift_A": 0.279, "effective_polar_frequency_per_cm": 297, "ions'_part_of_the_permittivity_33": {"linear": 23.7, "between fields of ±1 MV/cm": 23.7}, "with_the_ions_clamped": {"e33_C_per_m2": 0.66, "C33_GPa": 416}, "ions'_part_of_e33_C_per_m2": {"linear": -2.45, "between strains of ±0.5%": -2.45}}}, "tetragonal (P4₂/nmc)": {"mean_static_permittivity": {"r²SCAN+rVV10": 47.3, "r²SCAN": 55.5, "PBEsol": 49.5, "LDA": 38.8, "HSE06": 51.6}, "static_permittivity's_principal_values": {"r²SCAN+rVV10": [19.5, 60.2, 62.1], "r²SCAN": [19.3, 72.8, 74.5], "PBEsol": [21.1, 62.3, 65.1], "LDA": [22.0, 45.6, 48.8], "HSE06": [19.4, 66.8, 68.7]}, "mean_optical_permittivity": {"r²SCAN+rVV10": 5.23, "r²SCAN": 5.21, "PBEsol": 5.75, "LDA": 5.76, "HSE06": 4.8}, "Hill_bulk_and_shear_moduli_GPa": {"r²SCAN+rVV10": [191, 77]}, "gap_eV": {"r²SCAN+rVV10": 2.75, "r²SCAN": 2.69, "PBEsol": 2.47, "LDA": 2.56, "HSE06": 4.39}, "lattice_constants_A": {"r²SCAN+rVV10": [5.216, 5.106, 5.103], "r²SCAN": [5.244, 5.116, 5.114], "PBEsol": [5.191, 5.093, 5.089], "LDA": [5.123, 5.056, 5.051], "HSE06": [5.218, 5.097, 5.095]}, "share_of_Hf_and_Zr_with_eight_bonds_of_those_that_vacancies_allow": {"r²SCAN+rVV10": 1.0, "r²SCAN": 1.0, "PBEsol": 1.0, "LDA": 1.0, "HSE06": 1.0}, "what_explains_them_in_r²SCAN+rVV10": {"volume_per_cation_site_A3": 33.98, "density_g_per_cm3": 6.172, "by_element": {"Ce": {"coordination": 7.6, "bond_A": 2.293, "bader_charge_e": 2.42, "mean_born_charge_e": 5.41, "shift_against_O_pm_per_MV_per_cm": 1.44}, "Zr": {"coordination": 6.7, "bond_A": 2.159, "bader_charge_e": 2.7, "mean_born_charge_e": 5.48, "shift_against_O_pm_per_MV_per_cm": 2.3}, "O": {"coordination": 3.4, "bond_A": 2.166, "bader_charge_e": -1.34, "mean_born_charge_e": -2.74}}, "anions'_mean_tetragonal_shift_along_a_b_c_A": [0.25, 0.04, 0.0], "effective_polar_frequency_per_cm": 213, "ions'_part_of_the_permittivity_33": {"linear": 56.7, "between fields of ±1 MV/cm": 56.5}}}, "monoclinic (P2₁/c)": {"mean_static_permittivity": {"r²SCAN+rVV10": 20.6, "r²SCAN": 20.9, "PBEsol": 21.5, "LDA": 20.3, "HSE06": 20.0}, "static_permittivity's_principal_values": {"r²SCAN+rVV10": [17.0, 21.6, 23.3], "r²SCAN": [17.5, 21.8, 23.5], "PBEsol": [17.8, 22.2, 24.3], "LDA": [16.8, 21.0, 23.0], "HSE06": [17.1, 20.7, 22.3]}, "mean_optical_permittivity": {"r²SCAN+rVV10": 5.01, "r²SCAN": 4.96, "PBEsol": 5.44, "LDA": 5.44, "HSE06": 4.57}, "Hill_bulk_and_shear_moduli_GPa": {"r²SCAN+rVV10": [156, 87]}, "gap_eV": {"r²SCAN+rVV10": 2.51, "r²SCAN": 2.44, "PBEsol": 2.21, "LDA": 2.28, "HSE06": 4.22}, "lattice_constants_A": {"r²SCAN+rVV10": [5.309, 5.157, 5.253], "r²SCAN": [5.359, 5.185, 5.241], "PBEsol": [5.322, 5.16, 5.227], "LDA": [5.261, 5.116, 5.2], "HSE06": [5.352, 5.179, 5.211]}, "what_explains_them_in_r²SCAN+rVV10": {"angles_deg": [90.0, 90.0, 99.0], "volume_per_cation_site_A3": 35.51, "density_g_per_cm3": 5.905, "by_element": {"Ce": {"coordination": 6.7, "bond_A": 2.252, "bader_charge_e": 2.41, "mean_born_charge_e": 5.55, "shift_against_O_pm_per_MV_per_cm": 0.64}, "Zr": {"coordination": 6.7, "bond_A": 2.146, "bader_charge_e": 2.68, "mean_born_charge_e": 5.33, "shift_against_O_pm_per_MV_per_cm": 0.59}, "O": {"coordination": 3.4, "bond_A": 2.151, "bader_charge_e": -1.33, "mean_born_charge_e": -2.67}}, "largest_shear_stress_that_the_held_shape_leaves_GPa": 0.3, "effective_polar_frequency_per_cm": 340, "ions'_part_of_the_permittivity_33": {"linear": 16.5, "between fields of ±1 MV/cm": 16.5}}}}, "changes": {"from": "ZrO2 with Ce on 6.25% of the cation sites, stress-free", "the polar phase's mean static permittivity": {"r²SCAN+rVV10": 0.1, "r²SCAN": 0.0, "PBEsol": 0.0, "LDA": 0.0, "HSE06": 0.0, "methods_agree_on_the_sign": "too close to tell"}, "the polar phase's e33, in C/m²": {"r²SCAN+rVV10": -0.01, "r²SCAN": 0.0, "PBEsol": -0.01, "LDA": -0.02, "HSE06": 0.01, "methods_agree_on_the_sign": "too close to tell"}, "the polar phase's d33 with its plane clamped, in pm/V": {"r²SCAN+rVV10": 0.0, "r²SCAN": 0.02, "PBEsol": 0.0, "LDA": -0.02, "HSE06": 0.04, "methods_agree_on_the_sign": "too close to tell"}, "the tetragonal phase's mean static permittivity": {"r²SCAN+rVV10": 0.0, "r²SCAN": 0.0, "PBEsol": 0.0, "LDA": 0.0, "HSE06": 0.0, "methods_agree_on_the_sign": "too close to tell"}, "the monoclinic phase's mean static permittivity": {"r²SCAN+rVV10": -0.1, "r²SCAN": 0.0, "PBEsol": 0.0, "LDA": 0.0, "HSE06": 0.0, "methods_agree_on_the_sign": "too close to tell"}}, "r²SCAN+rVV10_structure_of_the_polar_phase": {"cell_A": [[10.577, 0.0, 0.0], [0.0, 10.176, 0.0], [0.0, 0.0, 10.219]], "fractional_positions": {"Ce": "0.9896 0.9981 0.9949; 0.7399 0.7513 0.4944", "Zr": "0.9867 0.9946 0.4994; 0.0152 0.7542 0.7482; 0.0153 0.7597 0.2498; 0.9854 0.4921 0.0008; 0.9850 0.4882 0.5032; 0.0165 0.2603 0.7503; 0.0158 0.2624 0.2542; 0.7618 0.9914 0.7461; 0.7639 0.9947 0.2490; 0.7341 0.7588 0.0008; 0.7645 0.4881 0.7548; 0.7659 0.4894 0.2478; 0.7311 0.2604 0.0005; 0.7335 0.2580 0.5002; 0.4846 0.9927 0.9993; 0.4838 0.9907 0.5010; 0.5149 0.7581 0.7519; 0.5120 0.7595 0.2460; 0.4838 0.4926 0.9998; 0.4826 0.4894 0.5008; 0.5148 0.2571 0.7499; 0.5143 0.2589 0.2509; 0.2656 0.9893 0.7498; 0.2660 0.9930 0.2512; 0.2362 0.7558 0.9998; 0.2344 0.7578 0.4995; 0.2657 0.4910 0.7504; 0.2657 0.4932 0.2525; 0.2361 0.2618 0.0031; 0.2356 0.2573 0.5006", "O": "0.8623 0.8535 0.8698; 0.8906 0.8624 0.6262; 0.8714 0.8658 0.3698; 0.8781 0.8514 0.1261; 0.9339 0.5878 0.8213; 0.8201 0.5791 0.5795; 0.9253 0.5985 0.3302; 0.8159 0.5884 0.0681; 0.8658 0.3543 0.8774; 0.8841 0.3503 0.6262; 0.8659 0.3589 0.3767; 0.8846 0.3587 0.1271; 0.9258 0.0940 0.8068; 0.8125 0.0874 0.5625; 0.9334 0.0954 0.3186; 0.8118 0.0962 0.0739; 0.6150 0.8930 0.8748; 0.6271 0.8974 0.6263; 0.6125 0.8963 0.3699; 0.6330 0.8962 0.1227; 0.6829 0.6581 0.8185; 0.5623 0.6539 0.5749; 0.6770 0.6576 0.3039; 0.5635 0.6623 0.0639; 0.6139 0.3927 0.8754; 0.6341 0.3915 0.6263; 0.6152 0.3952 0.3750; 0.6327 0.3949 0.1246; 0.6803 0.1583 0.8217; 0.5653 0.1598 0.5698; 0.6819 0.1624 0.3190; 0.5636 0.1614 0.0704; 0.3662 0.8556 0.8744; 0.3832 0.8539 0.6241; 0.3644 0.8571 0.3740; 0.3850 0.8588 0.1229; 0.4314 0.5901 0.8216; 0.3140 0.5886 0.5700; 0.4313 0.5928 0.3226; 0.3177 0.5917 0.0734; 0.3652 0.3555 0.8743; 0.3837 0.3550 0.6247; 0.3652 0.3565 0.3748; 0.3840 0.3580 0.1253; 0.4309 0.0905 0.8200; 0.3168 0.0905 0.5723; 0.4323 0.0923 0.3218; 0.3153 0.0918 0.0717; 0.1208 0.8842 0.8687; 0.1363 0.8926 0.6225; 0.1160 0.8945 0.3742; 0.1406 0.8876 0.1276; 0.1824 0.6541 0.8220; 0.0654 0.6584 0.5707; 0.1800 0.6585 0.3214; 0.0652 0.6602 0.0704; 0.1168 0.3917 0.8762; 0.1342 0.3922 0.6263; 0.1163 0.3952 0.3769; 0.1353 0.3999 0.1265; 0.1759 0.1504 0.8303; 0.0683 0.1603 0.5716; 0.1832 0.1598 0.3236; 0.0698 0.1717 0.0783"}}, "run_times": ["one phase's search with PET-MAD, and its r²SCAN+rVV10 relaxations in our DFT code, 3 runs (96 atoms): 186 to 281 s each on 4 vCPUs (AMD EPYC).", "one phase's search with PET-MAD, and its r²SCAN+rVV10 relaxations in our DFT code, 3 runs (96 atoms): 261 to 442 s each on 8 vCPUs (AMD EPYC 9755, Intel Xeon).", "r²SCAN+rVV10 relaxations and responses to fields and strains, for 3 phases, in our DFT code (96 atoms): 3,568 s on 16 vCPUs (Intel Xeon).", "the phases relaxed again in r²SCAN, in our DFT code, with steps from PET-MAD (96 atoms): 523 s on 8 vCPUs (Intel Xeon).", "r²SCAN relaxations and responses to fields and strains, for 3 phases, in our DFT code (96 atoms): 1,688 s on 16 vCPUs (AMD EPYC).", "the phases relaxed again in PBEsol, in our DFT code, with steps from PET-MAD (96 atoms): 446 s on 8 vCPUs (Intel Xeon).", "PBEsol relaxations and responses to fields and strains, for 3 phases, in our DFT code (96 atoms): 1,182 s on 16 vCPUs (AMD EPYC).", "the phases relaxed again in LDA, in our DFT code, with steps from PET-MAD (96 atoms): 492 s on 8 vCPUs (Intel Xeon).", "LDA relaxations and responses to fields and strains, for 3 phases, in our DFT code (96 atoms): 2,859 s on 16 vCPUs (Intel Xeon).", "HSE06 relaxations and responses to fields and strains, for 3 phases, in our DFT code (96 atoms): 383 s on one H100."]}